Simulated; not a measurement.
{"formula": "GaAl5", "space_group": "P-3m1", "property": "plasma frequency and Fermi velocity", "method": {"name": "r²SCAN", "program": "The DFT code and BoltzTraP2 26.3.1", "known_error": "In our tests on 28 metals, its plasma frequencies missed the measured ones by 13% in the median and were mostly too high, most of all in the magnets Fe and FeSn, at 1.7 and 2.6 times the measured."}, "notes": ["BoltzTraP2 interpolated the bands from 5508 irreducible k-points. The sums over the Fermi surface are at 300 K, without spin–orbit coupling. The plasma frequency is Drude's, unscreened. All electrons are taken to have one mean free path λ, which isn't calculated. Correlations that make electrons heavier are left out."], "structure": {"cell": {"a": 2.856, "c": 13.675}, "sites": [["Ga", "1a", 0, 0, 0], ["Al", "1b", 0, 0, 0.5], ["Al", "2d", "1/3", "2/3", 0.1675], ["Al", "2d", "1/3", "2/3", 0.6667]], "relaxed_in": "r²SCAN", "starting_structure": "a calculated one from the Alexandria database"}, "values": {"plasma_frequency_eV": 11.28, "rms_fermi_velocity_1e5_m_per_s": 14.4, "resistivity_times_mean_free_path_1e-16_ohm_m2": 5.89, "lowest_plasma_frequency_eV": 11.25, "highest_plasma_frequency_eV": 11.33, "resistivity_times_mean_free_path_along_best_axis_1e-16_ohm_m2": 5.83, "resistivity_times_mean_free_path_along_worst_axis_1e-16_ohm_m2": 6.0}, "ground_state": {"method": "r²SCAN", "program": "dft", "energy_above_hull_meV_per_atom": 33, "magnetic_order": "none"}, "notes_on_the_results": {"notes": ["The plasma frequency is 11.25 eV in the ab plane and 11.33 along c, with a root mean square of 11.28. On their own k-mesh, these sums have 0.38 states per eV and atom at the Fermi level.", "The resistivity times λ is 5.83 × 10⁻¹⁶ Ω m² in the ab plane and 6.00 along c, with a harmonic mean of 5.89."]}, "run_times": {"this_property": ["r²SCAN single point with band energies, 6 runs (6 atoms, 576 k-points): from 9 s (bands at 101 k-points) to 13 s (bands at 320 k-points) on 4 vCPUs (AMD EPYC), summing to 65 s.", "r²SCAN single point with band energies, 4 runs (6 atoms, 576 k-points): from 4 s (bands at 663 k-points) to 15 s (bands at 2,754 k-points) on 16 vCPUs (AMD EPYC), summing to 42 s.", "BoltzTraP2, band interpolation and Boltzmann transport, 4 runs (6 atoms, 7 bands): from 14 s (101 irreducible k-points) to 28 s (1,661 irreducible k-points) on 4 vCPUs (AMD EPYC), summing to 74 s.", "BoltzTraP2, band interpolation and Boltzmann transport (6 atoms, 7 bands, 5,508 irreducible k-points): 1.8 min on 32 vCPUs (Intel Xeon).", "Together these used 78 vCPU-minutes."]}}